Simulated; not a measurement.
{"formula": "KAg2PS4", "space_group": "I-42m", "property": "relaxed structure and ground state", "method": {"name": "r²SCAN+D4", "program": "dft", "in_general": "The crystal is relaxed with density functional theory in a plane-wave PAW code, using r²SCAN+D4, with spin. That is r²SCAN, a meta-GGA functional, with the D4 correction for dispersion forces. DFT starts from a learned potential's guess (PET-MAD or PET-OMat) where that lies near the starting structure, and from the starting structure too where the guess goes far. A few collinear magnetic orders are tried wherever a moment survives, and the relaxation keeps the starting symmetry unless such an order lowers it. All this is at 0 K, for perfectly ordered crystals, without zero-point energy, spin–orbit coupling or a Hubbard U. D4 adds an attraction between pairs of atoms, whose strength goes by their elements, their numbers of neighbours and their estimated charges, and a term for triples. For many elements the pairs' strength can change abruptly with the number of neighbours, which put steps of up to 40 meV per atom in the energies of their measured crystals as we scaled the cells. Such steps turned up with Be, Na, Mg, K, Ca, Cr, Mn, Fe, Co, Ni, Rb, Sr, Tc, Ru, Pd, In, Sn, Cs, Ba, Eu, Re, Os, Tl and Pb, though seldom with some of them. Smaller ones, of up to about 7 meV per atom, also turned up with some of the other elements, most often Mo and W."}, "notes": ["The dispersion term of r²SCAN+D4 can change abruptly with an atom's number of neighbours. As we scaled measured crystals' cells, this put steps of up to 12 meV per atom in the energies of some with K. We didn't check this crystal or its elements' references for such a step. One could make its cell and energy wrong."], "structure": {"cell": {"a": 6.624, "c": 8.101}, "sites": [["K", "2a", 0, 0, 0], ["Ag", "4d", 0, 0.5, 0.25], ["P", "2b", 0, 0, 0.5], ["S", "8i", 0.1818, 0.1818, 0.3588]], "relaxed_in": "r²SCAN+D4", "starting_structure": "a measured one from the Crystallography Open Database", "before_relaxation": {"space_group": "I-42m", "cell": {"a": 6.647, "c": 8.169}, "sites": [["K", "2a", 0, 0, 0], ["Ag", "4d", 0, 0.5, 0.25], ["P", "2b", 0, 0, 0.5], ["S", "8i", 0.1813, 0.1813, 0.3602]]}}, "values": {"volume_Å3_per_atom": 22.22, "density_g_per_cm3": 3.87, "formation_energy_eV_per_atom": -0.595, "band_gap_eV": 1.58, "least_direct_gap_eV": 1.97, "magnetic_order": "none"}, "measured": ["Measured at an unlisted temperature: a = 6.647 Å and c = 8.169 Å (Wu and Bensch, Journal of Solid State Chemistry, 2008; COD 1509658). The relaxed volume is 1.5% smaller. In the measured cell, the relaxed fractional coordinates put every atom within 0.02 Å of its measured place."], "notes_on_the_results": {"notes": ["Relaxed KAg₂PS₄: space group I-42m, 8 atoms in the primitive cell, 22.22 Å³ per atom, 3.87 g/cm³", "Neighbours: K has 8 S (4 at 3.19 and 4 at 3.37 Å) [KS₈ triangular dodecahedron]. Ag has 4 S at 2.58 Å [AgS₄, with angles of 97 and 140°]. P has 4 S at 2.05 Å. S has 1 P at 2.05 Å, 2 Ag at 2.58 Å and 2 K at 3.19 and 3.37 Å. The shortest K–Ag distance is 3.88 Å.", "Formation energy: −0.595 eV per atom, from bcc K (space group Im-3m), fcc Ag (space group Fm-3m), black P (space group Cmce; measured enthalpies start from red P or else from white P, which lies higher) and orthorhombic S₈ (space group Fddd).", "Magnetism: no moments survive from a start with parallel spins.", "Band gap (r²SCAN+D4): 1.58 eV, indirect, from the zone-boundary point k = (0, 0, 1) to Γ. The least direct gap is 1.97 eV, at the zone-boundary point k = (0, 0, 1). Here k is in the reciprocal axes of the conventional cell."]}, "run_times": {"this_calculation": ["r²SCAN+D4 single point, 2 runs (8 atoms): 8 s (75 k-points, spin-polarised) and 12 s (6×6×6 k-mesh) on 4 vCPUs (Intel Xeon).", "r²SCAN+D4 relaxation (8 atoms, 75 k-points, 5 steps): 29 s on 4 vCPUs (Intel Xeon).", "r²SCAN+D4 single point with band energies, 2 runs (8 atoms, 75 k-points): 5 s (bands at 13 k-points) and 11 s (bands at 59 k-points) on 4 vCPUs.", "Together these used 4.3 vCPU-minutes."]}}